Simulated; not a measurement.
{"material": "amorphous Ti₅₇Nb₄₃ oxide", "nominal_atomic_percent": {"Nb": 13.37, "O": 68.9, "Ti": 17.73}, "how_its_cells_were_made": "The learned potential PET-MAD-S 1.6 cooled 6 melts of about 102 atoms (starting temperature 3200 to 3800 K) at 71 to 84 K/ps, with its pressure corrected to DFT's, to 45% of their starting temperature, and then to 300 K in a few ps. VASP, in r²SCAN+rVV10 without spin, then relaxed each glass's atoms and volume at 0 K. Springs kept the hot anions from pairing. So fast a quench leaves more disorder than a real glass has, and the composition may really crystallise or unmix.", "cell": "Number 4 of 6. One cell's values scatter about the glass's.", "atoms_in_the_cell": {"Nb": 12, "O": 66, "Ti": 18}, "structure": {"method": "A learned potential's quench, last relaxed in r²SCAN+rVV10 by our DFT code.", "cubic_cell_side_angstrom": 10.653, "positions_angstrom": {"Nb": [[10.57, 4.25, 3.68], [1.01, 8.76, 6.84], [9.48, 6.48, 0.75], [9.42, 6.74, 6.05], [2.05, 2.56, 10.31], [4.05, 10.17, 0.64], [7.73, 1.98, 3.43], [5.32, 4.39, 4.7], [3.98, 7.38, 2.93], [0.71, 8.72, 1.96], [3.29, 5.69, 7.12], [9.94, 1.45, 9.21]], "O": [[6.21, 1.0, 3.12], [9.88, 8.5, 3.14], [4.2, 8.6, 4.28], [6.1, 3.88, 6.41], [7.75, 8.55, 9.36], [5.81, 9.57, 7.66], [8.35, 10.03, 6.43], [9.91, 1.88, 7.14], [0.99, 6.91, 0.54], [10.45, 5.7, 2.25], [9.64, 1.1, 4.0], [5.68, 6.85, 8.94], [3.08, 6.37, 9.08], [0.33, 10.14, 5.76], [10.07, 3.61, 8.92], [1.98, 4.41, 7.65], [5.9, 5.12, 0.43], [3.39, 4.4, 5.56], [5.03, 5.93, 3.55], [5.81, 2.59, 9.88], [1.29, 4.03, 0.74], [7.97, 6.31, 7.4], [3.46, 3.74, 10.22], [0.33, 7.51, 5.42], [4.06, 8.79, 9.82], [9.83, 8.16, 7.44], [8.35, 2.28, 10.03], [0.69, 3.51, 5.36], [2.39, 7.2, 6.66], [8.69, 4.89, 0.13], [5.14, 0.19, 5.42], [6.88, 3.69, 3.88], [10.13, 5.2, 7.14], [9.41, 3.15, 2.7], [5.06, 6.16, 6.23], [3.42, 6.1, 1.06], [6.98, 1.47, 7.81], [7.99, 7.07, 1.71], [2.02, 7.54, 2.84], [4.26, 1.76, 7.67], [5.92, 10.39, 0.04], [2.59, 1.55, 5.37], [4.71, 4.64, 8.32], [6.85, 9.27, 3.44], [9.43, 5.21, 4.71], [7.06, 2.62, 1.46], [8.61, 0.75, 1.85], [10.52, 10.38, 8.5], [9.98, 8.63, 0.53], [7.27, 4.34, 8.7], [9.64, 6.74, 9.49], [8.02, 7.3, 4.9], [2.61, 9.86, 7.07], [0.85, 10.49, 2.44], [4.28, 3.09, 3.73], [7.62, 1.46, 5.29], [8.76, 0.02, 9.99], [4.84, 8.4, 1.69], [2.26, 9.19, 0.73], [1.2, 8.36, 8.84], [3.95, 0.02, 2.43], [0.28, 1.61, 0.31], [1.85, 4.81, 3.38], [1.34, 2.13, 8.65], [3.14, 1.07, 0.06], [1.22, 2.43, 3.06]], "Ti": [[8.12, 8.06, 3.28], [4.39, 5.34, 10.15], [0.46, 3.55, 7.26], [7.5, 0.95, 0.41], [9.52, 8.9, 9.29], [7.04, 3.74, 0.06], [8.98, 5.12, 8.73], [3.59, 0.57, 6.48], [10.56, 1.41, 2.32], [5.72, 2.78, 8.09], [9.54, 0.63, 5.8], [1.74, 5.5, 1.63], [5.24, 10.13, 3.66], [6.25, 5.69, 7.59], [6.76, 0.21, 6.58], [2.57, 3.08, 4.38], [5.94, 8.73, 9.18], [2.36, 7.8, 10.01]]}}, "density": {"method": "The volume that VASP's r²SCAN+rVV10 gave after the learned potential's quench.", "known_error": "It was 4% from the measured density (root mean square) in 45 oxide glasses and dense films.", "g_per_cm3": 4.16}, "thermal_conductivity": {"method": "Calculated by the harmonic theory of Allen and Feldman, in r²SCAN+rVV10 without spin, by our plane-wave PAW DFT code. That relaxed the cell's atoms again at its volume, to 0.003 eV/Å, and found its force constants by perturbation theory, at 500 eV and Γ. They were interpolated to 4×4×4 wavevectors, with the long-ranged forces of the Born charges. A mode's diffusivity sums its couplings to the others by the heat flux, and we gave that sum's delta function a Gaussian's standard deviation of 1.2 meV, which is four spacings of the lower half of the modes. The modes have Bose–Einstein statistics, and the structure is frozen at every temperature. Anharmonicity, the long free paths of sound waves, any electrons' heat and a film's interfaces are left out.", "known_error": "It usually reads low, and it failed its check on films. For about 55 bulk oxide glasses at room temperature, it gave a median 0.8 of the measured value, and 0.65 to 1.1 for eight in ten. About a quarter of those were measured as diffusivities, which we multiplied by our own heat capacities. For 19 oxide and nitride films the median was 0.8 too, but that range was 0.5 to 1.6, and it predicted the changes between one laboratory's films no better than assuming none. In–Zn and In–Ga–Zn oxides read 0.45 to 0.75, and no oxide of Hf or Zr could be checked. Other temperatures are nearly unchecked, and the cold values can be much lower still, as Si₃N₄'s was at 100 K.", "at_300_k_w_per_m_k": 0.989, "along_x_y_and_z_at_300_k_w_per_m_k": [1.05, 1.03, 0.89], "by_temperature_w_per_m_k": {"100 K": 0.472, "150 K": 0.67, "200 K": 0.812, "250 K": 0.915, "300 K": 0.989, "400 K": 1.09, "500 K": 1.14, "600 K": 1.18}}, "dielectric_response": {"method": "Perturbation theory in r²SCAN+rVV10 by our DFT code, on a shifted 2×2×2 mesh, with the ions' part from the harmonic modes at Γ. One soft mode can dominate that part in a cell.", "known_error": "These weren't themselves checked against measurements. In 356 oxide cells both constants were a median 2% above those of a method in VASP, whose static constant erred by about 25% against measured oxides. That one was 1.6 to 1.8 times too high for five of nine films with much La or Zr, and only 0.4 to 0.6 of the four highest measured constants, those of Nb₂O₅, SrTa₂O₆, LaLuO₃ and a bismuth borate.", "electronic_dielectric_constant": 5.2, "static_dielectric_constant": 27.7, "mean_born_charges_e": {"Nb": 6.51, "O": -2.63, "Ti": 5.29}}, "run_times": ["r²SCAN+rVV10 relaxation, perturbation theory with a field and Allen–Feldman sums in our DFT code (96 atoms): 444 s on 16 vCPUs (AMD EPYC)."]}